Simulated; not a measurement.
{"formula": "Ba4In2Te2S5", "space_group": "P4/mbm", "property": "refractive index and optical absorption", "method": {"name": "r²SCAN+rVV10 by independent particles, moved to HSE06's gap, without excitons, local fields, phonons or spin–orbit coupling", "program": "dft", "known_error": "In our tests on 54 crystals with direct gaps over 1.2 eV, it missed the refractive index measured below the gap by 3% on average, while Abbe numbers were about a quarter too high, and absorption near the edge was often only half the measured."}, "notes": ["If p, d or f levels of Te form a band edge, spin–orbit coupling mixes them, which can brighten a weak or forbidden transition, though not one that parity forbids, and can shrink the spread between polarisations.", "The onsets share the error of HSE06's gap. In our tests on 150 semiconductors to which it gave 1 to 4 eV, HSE06 missed the measured gap by 0.3 eV on average, and was up to about 1 eV too narrow in ionic ones.", "Coordinates of k are in the reciprocal axes of the conventional cell.", "The remaining notes are on the crystal's structure and ground state.", "The gap in r²SCAN+rVV10 is typically 20 to 30% too narrow, by our tests.", "With spin–orbit coupling a gap in r²SCAN+rVV10 is usually too narrow, so it needn't be nearer the real one than the gap without."], "caution": "Some of these results are doubtful; see the notes after them.", "values": {"refractive_index_at_long_wavelengths": 2.43, "electronic_permittivity": 5.9, "refractive_index_at_589_nm": 2.59, "refractive_index_at_589_nm_by_polarisation": {"across c": 2.55, "along c": 2.66}, "birefringence_at_long_wavelengths": 0.089, "birefringence_at_589_nm": 0.102, "abbe_number": 11, "onset_of_direct_absorption_at_1_per_μm_eV": 3.28, "onset_above_band_gap_eV": 0.38, "onset_of_direct_absorption_at_10_per_μm_eV": 3.52, "direct_absorption_at_589_nm_per_μm": 0, "efficiency_of_an_ideal_solar_cell_0.5_μm_thick_by_direct_absorption_percent": 2.4}, "structure": {"cell": {"a": 8.37, "c": 11.042}, "sites": [["Ba", "4e", 0, 0, 0.2815], ["Ba", "4g", 0.1576, 0.6576, 0], ["In", "4f", 0, 0.5, 0.3396], ["Te", "4h", 0.185, 0.685, 0.5], ["S", "2a", 0, 0, 0], ["S", "8k", 0.3433, 0.8433, 0.1952]], "relaxed_in": "r²SCAN+rVV10", "starting_structure": "a calculated one from the Materials Project"}, "ground_state": {"method": "r²SCAN+rVV10", "program": "dft", "energy_above_hull_meV_per_atom": 0, "magnetic_order": "none"}, "notes_on_the_results": {"notes": ["Every transition is moved up by 0.51 eV, which makes the least direct gap 2.94 eV, as in HSE06. The band gap in HSE06 is 2.90 eV, and without phonons nothing is absorbed between the two.", "The transition across r²SCAN+rVV10's least direct gap, at a point near k = (0.03, 0.03, 0), is forbidden or nearly so: its Kane energy 2|p|²/m is under 0.01 eV. The first transition at that point whose mean Kane energy is 1 eV or more lies 0.44 eV higher.", "Direct absorption that is under 1 per μm, but can still matter in a thick piece, begins at the least direct gap of 2.94 eV.", "Some polarisation reaches 1 per μm at 3.28 eV, and at 3.43 eV all of them do, a spread of 0.16 eV. By axis, it is first reached at 3.28 eV across c and 3.43 eV along c.", "Up to 10 eV, the mean ε₂, smoothed, has a peak of 10 at 6.0 eV.", "Sunlight (AM1.5G) offers 2.4 mA/cm² above the band gap of 2.90 eV, of which a film 500 nm thick on a mirror, with no reflection at its front, absorbs 1.0. With only the radiative loss of a perfect absorber with that gap, a film's efficiency would be 2.4%.", "Spin–orbit coupling, which is left out, narrows the least direct gap by 0.19 eV, and may move the onsets by as much."]}, "run_times": {"this_property": ["HSE06 single point with band energies (26 atoms, 18 k-points, bands at 2 k-points): 32 s on 32 vCPUs (AMD EPYC).", "r²SCAN+rVV10 single point with independent-particle optics, 2 runs (26 atoms, 36 k-points): 26 s (1 k-point for the optics, 89 empty bands) and 13 min (176 empty bands) on 16 vCPUs (AMD EPYC).", "Together these used 3.7 vCPU-hours."]}}